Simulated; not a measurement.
{"formula": "CdZnO2", "space_group": "Pna2_1", "property": "lattice thermal conductivity", "of": {"temperature_K": 300}, "method": {"name": "the phonons' Boltzmann equation with three-phonon, four-phonon and isotope scattering, and wave-like tunnelling between branches, on forces from r²SCAN", "program": "The DFT code, phono3py 4.13 and FourPhonon 1.3, with our own scripts for the force constants", "known_error": "In our test of r²SCAN near 300 K on 44 crystals that are bonded in three dimensions, it lay typically 13% above single crystals' measured values and 50% above polycrystals', and one in ten was off by a factor of 2."}, "notes": ["Cd and Zn are ordered here on sites with like surroundings, over which a real sample may mix them at random. The conductivity is the ordered model's. Scattering by disorder is left out, so the disordered alloy's may be several times lower, above all where it mixes unlike masses.", "The conductivity is a mean over directions, for the perfect lattice as it is at 0 K, whether or not that survives to this temperature.", "The force constants were fitted to the forces in 86 randomly displaced supercells, with Born charges found by perturbation theory with r²SCAN.", "The strongest bonds set the cubic forces' share, which says little of a loosely held atom.", "The carriers' medians are weighted by the heat that each mode carries, and that of the free path needn't be the product of the other two. These medians follow whichever modes still carry the heat, so more scattering can raise them.", "Branches are counted from the lowest at each wavevector.", "The phonons' mesh has 441 wavevectors, and a listed mode's share of the heat is that of all its equivalent wavevectors together. The modes nearest Γ also stand for the longer waves that the mesh misses, so their shares, and those of the lowest frequencies, depend on the mesh.", "Tunnelling between branches is in the conductivity, and is left out of the shares of the heat and of the medians.", "The grains' walls are taken to scatter every phonon. The values by axis within one grain have the bulk crystal's tunnelling.", "Wavevectors q are in the reciprocal axes of the conventional cell.", "The remaining notes are on the crystal's structure and ground state.", "The gap of an oxide of Zn, Cd, In or tetravalent Sn in r²SCAN is often half the real one."], "caution": "The crystal's structure or ground state is in some doubt; see the notes after the results.", "values": {"conductivity_W_per_m_K": 8.6, "conductivity_by_axis_W_per_m_K": {"a": 7.7, "b": 8.2, "c": 10}, "isotopically_pure_conductivity_W_per_m_K": 9.0, "conductivity_in_100_nm_grains_W_per_m_K": 5.3, "conductivity_by_axis_within_one_100_nm_grain_W_per_m_K": {"a": 4.8, "b": 5.0, "c": 6.0}, "frequency_below_which_heat_is_carried_in_100_nm_grains_cm-1": {"50%": 69, "90%": 166}, "percent_of_heat_by_the_lowest_three_branches_in_100_nm_grains": 44, "lattice_thermal_diffusivity_mm2_per_s": 3.5, "isochoric_heat_capacity_MJ_per_m3_K": 2.48, "heat_carriers": {"median_free_path_nm": 47, "median_speed_km_per_s": 2.0, "median_lifetime_ps": 24, "percent_of_heat_capacity_that_carries_half_the_heat": 1.3}, "frequency_below_which_heat_is_carried_cm-1": {"50%": 52, "90%": 146}, "percent_of_heat_by_frequency_cm-1": {"0 to 40": 33, "40 to 60": 26, "60 to 80": 13, "80 to 100": 9, "100 to 120": 4, "120 to 140": 3, "140 to 160": 3, "160 to 180": 3, "over 180": 4}, "percent_of_heat_by_branch": {"1": 15, "2": 19, "3": 27, "4": 3, "5": 2, "6": 3, "7 to 48": 29}, "modes_that_carry_the_most_heat": [{"branch": 3, "at": "q = (0, 0, 1/9)", "equivalent_wavevectors": 2, "frequency_cm-1": 37, "speed_km_per_s": 5.3, "lifetime_ps": 110, "percent_of_heat": 5.3}, {"branch": 3, "at": "q = (0, 1/7, 1/9)", "equivalent_wavevectors": 4, "frequency_cm-1": 48, "speed_km_per_s": 4.8, "lifetime_ps": 48, "percent_of_heat": 3.4}, {"branch": 3, "at": "q = (0, 1/7, 0)", "equivalent_wavevectors": 2, "frequency_cm-1": 35, "speed_km_per_s": 4.9, "lifetime_ps": 70, "percent_of_heat": 3.0}, {"branch": 3, "at": "q = (1/7, 0, 0)", "equivalent_wavevectors": 2, "frequency_cm-1": 40, "speed_km_per_s": 4.8, "lifetime_ps": 56, "percent_of_heat": 2.8}, {"branch": 3, "at": "q = (1/7, 0, 1/9)", "equivalent_wavevectors": 4, "frequency_cm-1": 52, "speed_km_per_s": 4.7, "lifetime_ps": 35, "percent_of_heat": 2.5}, {"branch": 3, "at": "q = (1/7, 1/7, 0)", "equivalent_wavevectors": 4, "frequency_cm-1": 53, "speed_km_per_s": 4.6, "lifetime_ps": 35, "percent_of_heat": 2.5}, {"branch": 3, "at": "q = (1/7, 1/7, 1/9)", "equivalent_wavevectors": 8, "frequency_cm-1": 63, "speed_km_per_s": 4.2, "lifetime_ps": 24, "percent_of_heat": 2.5}, {"branch": 2, "at": "q = (0, 1/7, 1/9)", "equivalent_wavevectors": 4, "frequency_cm-1": 21, "speed_km_per_s": 3.1, "lifetime_ps": 65, "percent_of_heat": 1.9}], "heat_capacity_weighted_anharmonic_linewidth_percent_of_frequency": 1.2, "cubic_forces_at_classical_thermal_displacements_percent_of_harmonic": 24, "four_phonon_percent_of_heat_carrying_phonons_scattering": 11, "tunnelling_percent_of_conductivity": 2}, "structure": {"cell": {"a": 5.896, "b": 6.891, "c": 5.452}, "sites": [["Cd", "4a", 0.0898, 0.1229, 0], ["Zn", "4a", 0.0765, 0.6266, 0.0028], ["O", "4a", 0.0614, 0.6076, 0.3634], ["O", "4a", 0.1004, 0.1423, 0.4069]], "relaxed_in": "r²SCAN", "starting_structure": "a calculated one from the Alexandria database"}, "ground_state": {"method": "r²SCAN", "program": "dft", "energy_above_hull_meV_per_atom": 41, "magnetic_order": "none"}, "notes_on_the_results": {"notes": ["The conductivity would be 14% higher without four-phonon scattering, and 2% lower in the relaxation-time approximation.", "Our own correction for the longest sound waves, which phono3py's mesh samples poorly, gives 13% of the conductivity.", "Tunnelling isn't calculated again for the mean values without four-phonon scattering, with one isotope of each element and in grains, but is held at 0.18 W/(m K).", "By the fitted force constants, the lowest optical mode at Γ is 61 cm⁻¹, moving the atoms mostly along b, with 65% of its kinetic energy on Cd, 24% on Zn and 11% on O; and the lowest mode of the waves that double the cell, at q = (1/2, 0, 0), is 43 cm⁻¹, moving the atoms mostly along b, with 71% of its kinetic energy on Cd, 17% on Zn and 12% on O.", "A separate calculation of its harmonic spectrum, by frozen waves, found no imaginary mode at its own wavevectors.", "The remaining notes are on the crystal's structure and ground state.", "Learned potentials relaxed some other structures of this formula and put them higher, and DFT didn't calculate them, so one may still be lower."]}, "run_times": {"this_property": ["Drawing of randomly displaced supercells: 2 s on 4 vCPUs (Intel Xeon).", "r²SCAN single point, 90 runs: from 21 s (48 atoms, 3×3×3 k-mesh) to 2.4 min (48 atoms, 80 k-points) on 16 vCPUs, summing to 70 min.", "r²SCAN DFPT permittivity and Born charges with their ground state (16 atoms, 160 k-points, further k-points of its own for the field's response): 3.2 min on 16 vCPUs (AMD EPYC).", "phono3py and FourPhonon, phonon Boltzmann transport with three-phonon scattering and randomly sampled four-phonon processes, after a fit of force constants to given forces (16 atoms, 441 three-phonon q-points): 3.6 min on 16 vCPUs (AMD EPYC).", "Together these used 21 vCPU-hours."]}}